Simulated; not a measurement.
{"formula": "La2Rh3Pt", "space_group": "R-3m", "property": "Bader charges", "method": {"name": "r²SCAN, with Bader's analysis of the density", "program": "our DFT code", "known_error": "In our tests on over 100 crystals, our DFT code's and VASP's mean charges of an element differed by 0.01 e in the median, and by about 0.3 e at most, in perchlorates, where our DFT code's match a calculation with all the electrons."}, "notes": ["A Bader charge is not an oxidation state: in a salt it's usually smaller, and in an alloy it also counts how the atoms share the space.", "Our own script averages the atoms' charges, and gives any maximum of the density on a bond between two like atoms of a non-metal or metalloid to those atoms.", "Electrons between the atoms, as in an electride, count as an atom's unless the density has a maximum there.", "The values leave out spin–orbit coupling."], "structure": {"cell": {"a": 5.46, "c": 13.219}, "sites": [["La", "6c", 0, 0, 0.3755], ["Rh", "9d", 0.5, 0, 0.5], ["Pt", "3a", 0, 0, 0]], "relaxed_in": "r²SCAN", "starting_structure": "a calculated one from the Alexandria database"}, "values": {"mean_charges_e": {"La": 1.4, "Rh": -0.62, "Pt": -0.96}, "mean_basin_volumes_Å3": {"La": 19.5, "Rh": 18.2, "Pt": 20.3}}, "ground_state": {"method": "r²SCAN", "program": "our DFT code", "energy_above_hull_meV_per_atom": 0, "magnetic_order": "none"}, "run_times": {"this_property": ["Our DFT code, r²SCAN single point with Bader charges (6 atoms, 9×9×9 k-mesh): 16 s on 4 vCPUs (AMD EPYC)."]}}